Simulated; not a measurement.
{"formula": "Sn2Ta2O7", "space_group": "Fd-3m", "property": "relaxed structure and ground state", "method": {"name": "PBEsol", "program": "VASP 6.6.1", "in_general": "The crystal is relaxed with density functional theory in VASP, a plane-wave PAW code, using PBEsol, a GGA functional, with spin. DFT starts from a learned potential's guess (PET-MAD or PET-OMat) where that lies near the starting structure, and from the starting structure too where the guess goes far. A few collinear magnetic orders are tried wherever a moment survives, and the relaxation keeps the starting symmetry unless such an order lowers it. All this is at 0 K, for perfectly ordered crystals, without zero-point energy, spin–orbit coupling, a Hubbard U or long-range dispersion forces. VASP gives the energies, forces and stresses, and our own optimiser moves the atoms and the cell, with the stress corrected for the finite cutoff."}, "structure": {"origin_choice": 2, "cell": {"a": 10.604}, "sites": [["Sn", "16c", 0, 0, 0], ["Ta", "16d", 0.5, 0.5, 0.5], ["O", "8a", 0.125, 0.125, 0.125], ["O", "48f", 0.4369, 0.125, 0.125]], "relaxed_in": "PBEsol", "starting_structure": "a calculated one from the Materials Project", "before_relaxation": {"space_group": "Fd-3m", "origin_choice": 2, "cell": {"a": 10.729}, "sites": [["Sn", "16c", 0, 0, 0], ["Ta", "16d", 0.5, 0.5, 0.5], ["O", "8a", 0.125, 0.125, 0.125], ["O", "48f", 0.438, 0.125, 0.125]]}}, "values": {"volume_Å3_per_atom": 13.55, "density_g_per_cm3": 7.92, "formation_energy_eV_per_atom": -2.266, "band_gap_eV": 1.47, "least_direct_gap_eV": 1.6, "magnetic_order": "none"}, "notes_on_the_results": {"notes": ["Relaxed Sn₂Ta₂O₇: space group Fd-3m, 22 atoms in the primitive cell, 13.55 Å³ per atom, 7.92 g/cm³", "Neighbours: Sn has 8 O (2 at 2.30 and 6 at 2.73 Å, the nearest two 180° apart). Ta has 6 O at 1.99 Å [TaO₆ octahedron]. O1 has 4 Sn at 2.30 Å. O2 has 2 Ta at 1.99 Å (141° apart) and 2 Sn at 2.73 Å. The shortest Sn–Sn distance is 3.75 Å, Sn–Ta 3.75 Å and Ta–Ta 3.75 Å.", "Formation energy: −2.266 eV per atom, from white Sn (space group I4_1/amd; PBEsol puts this form 30 meV per atom lower than grey Sn), bcc Ta (space group Im-3m) and O₂ molecules.", "Magnetism: no moments survive from a start with parallel spins.", "Band gap (PBEsol): 1.47 eV, indirect, from L to Γ. The least direct gap is 1.60 eV, at L."]}, "run_times": {"this_calculation": ["VASP, PBEsol single point, 2 runs (22 atoms): 46 s (16 k-points, spin-polarised, light settings) and 66 s (4×4×4 k-mesh) on 32 vCPUs.", "The learned potential PET-OMat, finite-difference Hessian to precondition DFT's relaxation (22 atoms): 12 s on 4 vCPUs (Intel Xeon).", "VASP, PBEsol relaxation (22 atoms, 16 k-points, 3 steps): 80 s on 32 vCPUs (Intel Xeon).", "VASP, PBEsol single point with band energies (22 atoms, 3×3×3 k-mesh, bands at 34 k-points): 7.1 min on 32 vCPUs (Intel Xeon).", "Together these used 5.5 vCPU-hours."]}}